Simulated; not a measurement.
{"formula": "Hf4MnRu3", "space_group": "Pmmm", "property": "relaxed structure and formation energy", "method": {"name": "r²SCAN", "program": "dft", "known_error": "On magnetic metals in our tests, it missed measured formation enthalpies by 0.08 eV per atom and volumes by 2% on average. Its competing phases and elements may have used any of our builds. Put on one zero, their energies agreed within 0.13 meV per atom in nine of ten, but about one magnetic run in fifty ended in another state."}, "notes": ["A learned potential took the relaxation's first steps, and DFT finished it. No distortion of lower symmetry was looked for, except any that an order of spins or orbitals brings, so the crystal may be unstable against one.", "The values with spin–orbit coupling rest on a further run, with no atom moved and the spins started along c. All the others leave it out.", "The hull is built from a list of measured and predicted phases of these elements, in the same method. Most of those were relaxed by a learned potential and then loosely by DFT, which in a few left the potential's cell as it was.", "In our tests the cohesive energies of 22 transition metals missed by 0.4 eV per atom on average, and a compound carries its elements' errors in proportion.", "The states at the Fermi level are averaged over about 0.1 eV.", "A label such as Hf1 counts that element's sites, in the structure's order.", "The formation energy is relative to hcp Hf, antiferromagnetic δ-Mn (lower in r²SCAN than its usual form) and hcp Ru.", "Our list of phases has no other structure of this formula, so none was compared."], "caution": "Some of these results are doubtful; see the notes after them.", "values": {"formation_energy_eV_per_atom": -0.647, "energy_above_hull_meV_per_atom": 37, "cohesive_energy_eV_per_atom": 6.59, "band_gap_eV": 0.0, "states_at_fermi_level_per_eV_per_atom": 0.31, "unenhanced_sommerfeld_coefficient_mJ_per_K2_per_mol_of_atoms": 0.74, "density_g_per_cm3": 13.46, "volume_Å3_per_atom": 16.53, "magnetic_order": "ferromagnetic", "kind_of_order_is_decided_in_this_method": false, "net_moment_μB_per_formula_unit": 0.08, "formation_energy_with_spin_orbit_eV_per_atom": -0.657, "band_gap_with_spin_orbit_eV": 0.0, "states_at_fermi_level_with_spin_orbit_per_eV_per_atom": 0.32, "dimensions_of_bonding": 3, "is_polar": false, "nearest_neighbours_Å": {"Hf–Mn": 2.73, "Hf–Ru": 2.78}, "neighbours": {"Hf1": "4 Ru at 2.78 Å, 4 Mn at 2.78 Å and 6 Hf (4 at 3.17 and 2 at 3.20 Å)", "Hf2": "8 Ru at 2.78 Å and 6 Hf (2 at 3.20 and 4 at 3.26 Å)", "Hf3": "2 Mn at 2.73 Å, 6 Ru (4 at 2.78 and 2 at 2.83 Å) and 6 Hf (2 at 3.17, 2 at 3.20 and 2 at 3.26 Å)", "Mn": "8 Hf (4 at 2.73 and 4 at 2.78 Å), 2 Mn at 3.20 Å and 4 Ru at 3.21 Å", "Ru1": "8 Hf (4 at 2.78 and 4 at 2.83 Å) and 6 Ru (2 at 3.20 and 4 at 3.21 Å)", "Ru2": "8 Hf at 2.78 Å, 4 Ru (2 at 3.20 and 2 at 3.21 Å) and 2 Mn at 3.21 Å"}, "lowest_mixture_of_other_formulas": [{"formula": "HfRu", "space_group": "Pm-3m", "share_of_atoms": 0.75, "formation_energy_eV_per_atom": -0.864, "structure_is_from": "the Materials Project"}, {"formula": "HfMn2", "space_group": "P6_3/mmc", "share_of_atoms": 0.188, "formation_energy_eV_per_atom": -0.192, "structure_is_from": "the Materials Project"}, {"formula": "Hf", "share_of_atoms": 0.062}], "energy_above_that_mixture_meV_per_atom": 37}, "structure": {"cell": {"a": 3.205, "b": 4.549, "c": 9.072}, "sites": [["Hf", "1a", 0, 0, 0], ["Hf", "1c", 0, 0, 0.5], ["Hf", "2r", 0, 0.5, 0.2432], ["Mn", "1f", 0.5, 0.5, 0], ["Ru", "1h", 0.5, 0.5, 0.5], ["Ru", "2s", 0.5, 0, 0.2501]], "relaxed_in": "r²SCAN", "before_relaxation": {"source": "a calculated one from the Alexandria database", "space_group": "Pmmm", "cell": {"a": 3.221, "b": 4.569, "c": 9.1}, "sites": [["Hf", "1a", 0, 0, 0], ["Hf", "1c", 0, 0, 0.5], ["Hf", "2r", 0, 0.5, 0.2431], ["Mn", "1f", 0.5, 0.5, 0], ["Ru", "1h", 0.5, 0.5, 0.5], ["Ru", "2s", 0.5, 0, 0.2501]]}}, "notes_on_the_results": {"notes": ["The magnetic order is undecided, since the lowest states are too close to rank with confidence. DFT often gives a metal weak moments that the real one lacks, so this one's may not be real."]}, "run_times": {"relaxation_and_ground_state": ["The learned potential PET-OMat, first guess at the structure, which DFT may not use (8 atoms): 10 s on 4 vCPUs (AMD EPYC).", "r²SCAN single point, 14 runs (8 atoms): from 13 s (378 k-points, light settings) to 42 s (324 k-points, spin-polarised, light settings) on 4 vCPUs, summing to 5.2 min.", "r²SCAN single point, 18 runs (spin-polarised): from 16 s (16 atoms, 144 k-points, light settings) to 2.2 min (32 atoms, 108 k-points, light settings) on 16 vCPUs (AMD EPYC), summing to 13 min.", "r²SCAN relaxation, 8 runs: from 10 s (8 atoms, 288 k-points, 5 steps) to 2.7 min (32 atoms, 192 k-points, spin-polarised, 4 steps) on 16 vCPUs (AMD EPYC), summing to 8.8 min.", "r²SCAN single point with band energies (8 atoms, 640 k-points, bands at 294 k-points, spin-polarised): 28 s on 16 vCPUs (AMD EPYC).", "r²SCAN single point with density of states, 2 runs (8 atoms, 180 k-points, 1,440-point k-mesh for the density of states, spin-polarised): 24 to 26 s each on 16 vCPUs (AMD EPYC).", "r²SCAN+SOC single point with density of states (8 atoms, 180 k-points, 1,440-point k-mesh for the density of states): 94 s on 16 vCPUs (AMD EPYC).", "Together these used 7.0 vCPU-hours."]}}